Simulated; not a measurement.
{"formula": "Pd5InSb", "space_group": "P4/mmm", "property": "band gap", "method": {"name": "HSE06, without phonons or spin–orbit coupling, but for the values that name the coupling", "program": "dft", "known_error": "In our tests HSE06 closed several narrow gaps, of up to 0.3 eV, and an optical one of 0.75 eV. A zero can also be false where the real crystal has a lower symmetry."}, "structure": {"cell": {"a": 4.069, "c": 7.307}, "sites": [["Pd", "1a", 0, 0, 0], ["Pd", "4i", 0, 0.5, 0.2689], ["In", "1c", 0.5, 0.5, 0], ["Sb", "1b", 0, 0, 0.5]], "relaxed_in": "r²SCAN", "starting_structure": "a calculated one from the Open Quantum Materials Database"}, "values": {"band_gap_eV": 0.0, "band_gap_with_spin_orbit_eV": 0.0}, "ground_state": {"method": "r²SCAN", "program": "dft", "energy_above_hull_meV_per_atom": 0, "band_gap_eV": 0.0, "band_gap_with_spin_orbit_eV": 0.0, "magnetic_order": "none"}, "notes_on_the_results": {"notes": ["When HSE06 is made self-consistent with spin–orbit coupling, there is still no gap."]}, "run_times": {"this_property": ["HSE06 single point with band energies (7 atoms, 128 k-points, bands at 5 k-points): 16 s on 16 vCPUs (AMD EPYC).", "r²SCAN+SOC single point with band energies (7 atoms, 216 k-points, with a search for the band edges over many further k-points): 15 s on 16 vCPUs (AMD EPYC).", "HSE06+SOC single point with band energies (7 atoms, 128 k-points, bands at 4 k-points): 1.9 min on 16 vCPUs (AMD EPYC).", "Together these used 38 vCPU-minutes."]}}